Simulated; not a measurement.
{"material": "amorphous SiO₂/largely crystalline HfO₂ with an oxide layer of 75% La and 25% Zr", "family": "dipole layers between amorphous silica and largely crystalline hafnia", "design": {"dopant": "La", "codopant": "Zr", "share": 25}, "added_cations_1e14_per_cm2": {"La": 5.44, "Zr": 1.81}, "method": "Learned potentials made this structure. NEP89 quenched the two films, and PET-MAD relaxed them, and then, with every mass set to 25 u, melted the middle of the stack at 5000 K, held it at 3200 K for 4.5 ps, cooled it to 1400 K in 9 ps and then to 100 K, and relaxed it. r²SCAN at 500 eV (PAW, Γ point, dipole correction) then relaxed it for up to 12 steps, towards 0.12 eV/Å. Atoms tagged 0 stayed where the potentials put them, and those tagged 2 moved as one body. The undoped stacks' and crystalline oxides' values were calculated beforehand in the DFT code, with the same PAW files. A threshold shift is the vacuum step of a blank, which is the same stack with a layer of HfO₂, less this stack's.", "check_against_measurements": "This method missed its check: for six elements, differences between mean shifts were 0.32 V off, where 0.25 was allowed and predicting no change gives 0.44. That supports a large change's direction, and not its size. The other quantities are unchecked. No measured shift was compared for Zr.", "limits": "There is no silicon channel, gate metal or fixed charge, and the layer was put at the interface by hand. The potentials have no explicit long-range electrostatics. PET-MAD's energies favour large dipoles more than r²SCAN's do, so it probably exaggerates differences between layers. The slab's free faces can set its gap. The melt's height is fixed by an assumed volume for each oxide, which the added thickness mostly repeats.", "note": "This is one small glass. Its step scatters from glass to glass by 0.6 to 1.2 V, depending on the layer, so only the mean of many is a prediction. A state's shares are as the DFT code divides it among the atoms, and another division would give other shares.", "zero_of_the_shifts": "The blank only adds HfO₂ to HfO₂, which should shift nothing, yet its vacuum step lies 0.26 ± 0.05 V from that of the stack with no layer, for an unknown cause. So the zero of these shifts is unsure by about that much, and those from the blank were mostly more negative than the measured ones.", "threshold_shift_of_all_cells_V": {"mean": -0.582, "standard_error": 0.071, "cells": 128, "mean_from_the_stack_with_no_layer": -0.317}, "r2SCAN": {"vacuum_step_hafnia_less_silica_eV": -0.643, "slab_gap_eV": 3.985, "highest_filled_state_shares": {"Si": 0.0, "O": 0.94, "Hf": 0.02, "La": 0.03, "Zr": 0.01}, "lowest_empty_state_shares": {"Si": 0.0, "O": 0.14, "Hf": 0.12, "La": 0.74, "Zr": 0.0}, "threshold_shift_V": -1.19, "largest_force_left_eV_per_angstrom": 1.196, "dopants": {"La": {"effective_coordination_number": 6.32, "oxygen_bond_angstrom": 2.492, "share_of_its_oxygens_on_Si": 0.41, "share_of_its_oxygens_on_Hf": 0.59}, "Zr": {"effective_coordination_number": 4.98, "oxygen_bond_angstrom": 2.069, "share_of_its_oxygens_on_Si": 0.33, "share_of_its_oxygens_on_Hf": 0.44}}, "Si_O_Si_bridges": 40, "oxygens_on_one_Si": 16, "O_O_bonds": 0}, "structure_from_the_learned_potentials": {"cell_angstrom": [10.5, 10.5, 29.0], "elements": "Si O O O O Si O Si O O O O O O O O Si O O O O Si Si O Si Si Si Si O O O O O O O O O Si O O O Si Si O O O Si O Si Si Si Si O O Si O O O O O O O Si Si O O Si Si O Si O O Hf O O O Hf O O Hf O Hf Hf Hf O O O Hf Hf Hf O O O O O O O O O O O Hf O Hf Hf O O O Hf Hf O Hf O Hf O O O O O Hf Hf O O O O O Hf O O O O Hf Hf O Hf O O O O O O O Hf Hf O O O La O O La La Zr O O Zr O O O La O La La O O", "tags": "111110011001101000000000011101110111111111001001100110110110101100000001212111111121211212121212122122221121111111212222212221112212211122221222111111111111111111111", "positions_angstrom": [[1.636, 9.204, 11.065], [6.57, 4.452, 11.457], [5.894, 5.978, 14.185], [2.526, 5.596, 12.291], [2.473, 10.047, 12.206], [8.188, 0.898, 6.664], [1.486, 5.811, 5.016], [4.096, 10.238, 11.893], [0.515, 1.527, 14.25], [5.612, 6.841, 7.012], [10.018, 4.666, 8.275], [9.041, 3.275, 11.008], [6.384, 7.018, 11.659], [2.063, 1.444, 7.635], [8.9, 9.204, 10.005], [3.98, 1.221, 5.687], [5.26, 0.381, 6.258], [0.76, 6.857, 7.331], [5.217, 0.581, 7.858], [10.128, 4.132, 5.768], [8.543, 2.496, 6.991], [6.962, 6.324, 7.81], [1.515, 7.2, 5.925], [6.756, 0.891, 5.852], [4.861, 9.972, 8.966], [2.724, 6.198, 10.782], [10.147, 2.085, 10.993], [0.501, 3.973, 17.501], [9.312, 0.175, 5.69], [8.863, 5.588, 12.331], [7.781, 3.292, 13.392], [4.291, 5.808, 10.503], [3.102, 7.544, 6.138], [0.169, 8.925, 11.797], [4.764, 1.012, 12.669], [2.396, 7.806, 10.798], [6.272, 9.413, 9.568], [1.318, 2.752, 13.521], [1.483, 10.14, 9.767], [0.044, 1.696, 9.425], [6.533, 5.667, 9.214], [5.233, 0.695, 14.228], [1.259, 4.335, 5.729], [4.125, 8.691, 8.273], [1.704, 5.637, 9.61], [7.865, 5.227, 6.945], [2.407, 1.551, 6.005], [2.679, 5.911, 15.065], [1.736, 5.661, 13.75], [0.943, 5.465, 8.152], [9.067, 4.085, 7.024], [7.723, 9.158, 8.923], [0.785, 6.977, 13.629], [0.387, 9.993, 7.554], [9.21, 9.67, 11.492], [8.226, 8.868, 12.491], [1.448, 0.438, 5.309], [9.383, 0.762, 11.658], [4.127, 0.02, 10.289], [7.754, 7.709, 8.243], [0.942, 2.485, 11.889], [8.077, 10.421, 8.009], [8.143, 4.139, 12.079], [5.934, 5.826, 10.714], [0.643, 8.482, 5.372], [5.111, 9.277, 5.933], [0.287, 9.986, 5.931], [4.492, 8.036, 6.816], [2.027, 2.975, 5.271], [0.948, 0.635, 8.556], [1.867, 4.512, 7.232], [0.814, 4.312, 13.809], [8.353, 9.678, 22.446], [9.708, 9.499, 14.772], [4.472, 9.671, 23.932], [0.564, 3.289, 19.048], [1.852, 9.882, 18.408], [0.374, 10.421, 17.215], [0.607, 5.713, 20.043], [5.782, 6.328, 16.27], [5.228, 1.418, 17.779], [7.425, 7.862, 19.357], [0.518, 0.917, 23.543], [4.308, 1.242, 19.72], [7.238, 0.929, 22.163], [8.646, 2.735, 20.312], [1.782, 5.066, 17.679], [5.77, 0.924, 23.556], [6.224, 7.994, 13.483], [3.11, 6.162, 22.452], [5.71, 9.029, 19.061], [1.664, 9.664, 23.97], [9.395, 7.93, 18.476], [4.473, 6.166, 23.934], [7.157, 4.56, 18.933], [1.665, 6.162, 23.971], [4.325, 6.911, 17.624], [6.918, 6.178, 23.984], [1.668, 2.663, 23.97], [3.391, 5.994, 20.394], [4.523, 4.422, 21.969], [0.521, 7.915, 23.547], [4.519, 0.919, 21.971], [0.52, 4.415, 23.546], [6.531, 3.0, 17.775], [8.171, 2.139, 17.244], [4.476, 2.674, 23.926], [0.543, 9.69, 19.93], [2.31, 6.967, 16.863], [4.178, 7.812, 19.667], [5.834, 2.595, 19.902], [0.111, 7.685, 20.015], [8.584, 6.373, 20.354], [2.236, 4.45, 19.663], [9.766, 0.929, 21.959], [3.058, 2.687, 20.414], [9.77, 7.923, 21.964], [4.523, 7.914, 21.974], [9.723, 9.678, 23.917], [5.769, 4.424, 23.558], [8.356, 6.178, 22.452], [8.138, 7.331, 14.745], [7.241, 7.926, 22.166], [6.918, 2.676, 23.978], [6.915, 9.676, 23.976], [3.442, 9.749, 20.166], [5.409, 4.632, 20.055], [8.209, 9.49, 20.299], [1.992, 0.914, 22.155], [9.724, 6.172, 23.925], [2.03, 7.761, 18.916], [8.354, 2.679, 22.448], [3.109, 9.665, 22.453], [4.101, 4.193, 18.649], [9.247, 4.515, 19.662], [9.59, 4.721, 17.627], [9.767, 4.426, 21.963], [1.996, 7.913, 22.162], [7.24, 4.431, 22.168], [1.992, 4.414, 22.157], [7.984, 9.974, 16.874], [9.726, 2.674, 23.919], [5.771, 7.922, 23.561], [3.108, 2.666, 22.448], [1.012, 2.935, 16.433], [2.839, 9.008, 16.8], [6.445, 10.096, 14.307], [3.309, 2.575, 16.409], [2.816, 1.128, 18.306], [2.894, 2.834, 13.973], [1.442, 9.858, 14.971], [5.537, 9.68, 16.803], [9.078, 8.362, 16.42], [4.774, 8.926, 12.478], [5.876, 2.006, 14.929], [9.38, 7.266, 13.226], [3.931, 0.344, 15.141], [5.672, 4.252, 16.359], [5.877, 6.632, 19.99], [5.388, 3.881, 13.648], [7.172, 7.354, 17.303], [8.624, 1.164, 15.129], [9.316, 0.743, 19.206], [5.227, 8.005, 15.275], [0.565, 7.669, 16.28]]}, "structure_after_r2SCAN": {"cell_angstrom": [10.5, 10.5, 29.0], "elements": "Si O O O O Si O Si O O O O O O O O Si O O O O Si Si O Si Si Si Si O O O O O O O O O Si O O O Si Si O O O Si O Si Si Si Si O O Si O O O O O O O Si Si O O Si Si O Si O O Hf O O O Hf O O Hf O Hf Hf Hf O O O Hf Hf Hf O O O O O O O O O O O Hf O Hf Hf O O O Hf Hf O Hf O Hf O O O O O Hf Hf O O O O O Hf O O O O Hf Hf O Hf O O O O O O O Hf Hf O O O La O O La La Zr O O Zr O O O La O La La O O", "tags": "111110011001101000000000011101110111111111001001100110110110101100000001212111111121211212121212122122221121111111212222212221112212211122221222111111111111111111111", "positions_angstrom": [[1.694, 9.212, 10.95], [6.409, 4.261, 11.358], [5.267, 5.728, 14.096], [2.449, 5.593, 12.216], [2.498, 10.079, 12.084], [8.188, 0.898, 6.664], [1.486, 5.811, 5.016], [4.112, 10.249, 11.764], [0.668, 1.529, 14.085], [5.612, 6.841, 7.012], [10.018, 4.666, 8.275], [8.849, 3.145, 10.951], [6.236, 6.819, 11.728], [2.063, 1.444, 7.635], [8.975, 9.121, 9.918], [3.98, 1.221, 5.687], [5.26, 0.381, 6.258], [0.76, 6.857, 7.331], [5.217, 0.581, 7.858], [10.128, 4.132, 5.768], [8.543, 2.496, 6.991], [6.962, 6.324, 7.81], [1.515, 7.2, 5.925], [6.756, 0.891, 5.852], [4.861, 9.972, 8.966], [2.692, 6.188, 10.717], [9.918, 1.941, 10.854], [-0.811, 3.731, 17.116], [9.312, 0.175, 5.69], [8.573, 5.314, 12.534], [7.536, 2.962, 13.296], [4.212, 5.703, 10.404], [3.102, 7.544, 6.138], [0.279, 9.065, 11.719], [4.704, 0.956, 12.668], [2.406, 7.8, 10.682], [6.281, 9.414, 9.567], [1.218, 2.699, 13.151], [1.588, 10.172, 9.681], [-0.126, 1.603, 9.309], [6.516, 5.656, 9.211], [4.806, 0.547, 14.256], [1.259, 4.335, 5.729], [4.125, 8.691, 8.273], [1.646, 5.616, 9.603], [7.865, 5.227, 6.945], [2.407, 1.551, 6.005], [2.104, 5.656, 15.016], [1.432, 5.588, 13.516], [0.943, 5.465, 8.152], [9.067, 4.085, 7.024], [7.734, 9.154, 8.917], [0.514, 6.91, 13.351], [0.387, 9.993, 7.554], [9.231, 9.508, 11.446], [8.339, 8.56, 12.355], [1.448, 0.438, 5.309], [9.204, 0.634, 11.574], [4.142, 0.172, 10.207], [7.754, 7.709, 8.243], [0.799, 2.324, 11.616], [8.077, 10.421, 8.009], [7.912, 3.918, 12.055], [5.843, 5.694, 10.686], [0.643, 8.482, 5.372], [5.111, 9.277, 5.933], [0.287, 9.986, 5.931], [4.492, 8.036, 6.816], [2.027, 2.975, 5.271], [0.948, 0.635, 8.556], [1.867, 4.512, 7.232], [0.582, 4.189, 13.459], [7.081, 9.34, 22.098], [9.278, 9.616, 14.663], [3.201, 9.333, 23.584], [-0.694, 2.987, 18.623], [0.669, 9.594, 18.136], [-0.984, 10.132, 17.164], [-0.614, 5.39, 19.688], [4.393, 6.0, 15.928], [4.116, 1.11, 17.487], [6.208, 7.491, 18.951], [-0.753, 0.578, 23.195], [3.108, 0.937, 19.369], [5.966, 0.591, 21.814], [7.382, 2.436, 20.009], [0.564, 4.705, 17.25], [4.498, 0.586, 23.208], [5.589, 7.73, 13.491], [1.838, 5.824, 22.104], [4.52, 8.717, 18.889], [0.392, 9.326, 23.622], [8.268, 7.534, 18.057], [3.201, 5.827, 23.585], [5.919, 4.203, 18.594], [0.393, 5.823, 23.622], [3.038, 6.759, 17.367], [5.646, 5.839, 23.636], [0.396, 2.324, 23.621], [2.138, 5.65, 20.028], [3.251, 4.083, 21.62], [-0.751, 7.576, 23.199], [3.247, 0.581, 21.623], [-0.752, 4.076, 23.198], [5.483, 2.618, 17.407], [7.252, 1.9, 17.179], [3.204, 2.335, 23.577], [-0.597, 9.316, 19.678], [1.074, 6.702, 16.595], [2.989, 7.474, 19.369], [4.598, 2.277, 19.632], [-1.164, 7.362, 19.706], [7.367, 6.056, 19.995], [0.976, 4.102, 19.307], [8.494, 0.59, 21.611], [1.799, 2.347, 20.058], [8.498, 7.584, 21.615], [3.251, 7.575, 21.626], [8.451, 9.339, 23.569], [4.498, 4.086, 23.21], [7.084, 5.839, 22.104], [7.377, 7.416, 14.642], [5.969, 7.587, 21.818], [5.647, 2.337, 23.63], [5.644, 9.337, 23.627], [2.188, 9.447, 19.758], [4.165, 4.271, 19.699], [7.082, 9.035, 19.981], [0.72, 0.576, 21.807], [8.452, 5.834, 23.577], [0.75, 7.451, 18.503], [7.082, 2.34, 22.099], [1.837, 9.327, 22.105], [2.825, 3.843, 18.276], [7.991, 4.191, 19.304], [8.337, 4.549, 17.295], [8.496, 4.088, 21.614], [0.724, 7.574, 21.814], [5.968, 4.093, 21.819], [0.72, 4.075, 21.808], [6.815, 9.604, 17.031], [8.454, 2.336, 23.571], [4.5, 7.583, 23.212], [1.836, 2.327, 22.1], [-0.537, 2.722, 15.934], [1.532, 8.774, 16.379], [5.749, 9.74, 14.406], [2.282, 2.421, 16.149], [1.637, 0.853, 17.892], [2.776, 2.873, 13.523], [1.093, 9.702, 14.324], [4.513, 9.291, 16.603], [8.278, 8.507, 16.26], [4.71, 8.845, 12.111], [5.552, 1.787, 14.976], [8.951, 7.01, 13.467], [3.34, 0.306, 14.912], [4.465, 3.89, 16.062], [4.653, 6.271, 19.659], [5.046, 3.593, 13.488], [5.701, 6.975, 17.047], [8.234, 1.269, 15.083], [8.087, 0.414, 19.042], [4.091, 7.744, 14.862], [-0.616, 7.09, 15.65]]}, "run_times": ["melt and quench of 2 cells with the learned potential PET-MAD, 64 runs (165 atoms): 2,070 to 5,464 s each on 4 vCPUs (AMD EPYC, Intel Xeon).", "r²SCAN relaxation, 128 runs (165 atoms): 116 to 907 s each on 16 vCPUs (AMD EPYC, Intel Xeon).", "HSE06 single point, 4 runs (165 atoms): 551 to 879 s each on 16 vCPUs (AMD EPYC, Intel Xeon)."]}